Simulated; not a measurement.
{"formula": "CaHI", "space_group": "P4/nmm", "property": "large polarons", "method": {"name": "r²SCAN+rVV10, by Fröhlich's model and Feynman's solution of it, from the band masses, the Born charges and the vibrations at Γ, with the response to a field in r²SCAN", "program": "dft", "known_error": "In our tests on six simple semiconductors and halides, the electrons' coupling lay within 20% of the value that follows from measurements in five (listed by Devreese, arXiv:cond-mat/0004497) and was half of it in CuCl (whose measured phonon we took from memory), and holes, edges of d or f bands and compounds of Pb, Bi or Po weren't tested."}, "notes": ["Spin–orbit coupling is left out. Where an edge is made of the levels of I, other than s levels, it can change that carrier's mass severalfold, and the other values change with the mass.", "Masses are in electron masses, at the polar phonons' energy from each band edge, and α is the Fröhlich coupling. The model leaves out short-range forces, which can trap a carrier whatever its α.", "The remaining notes are on the crystal's structure and ground state.", "The gap in r²SCAN+rVV10 is typically 20 to 30% too narrow, by our tests.", "With spin–orbit coupling a gap in r²SCAN+rVV10 is usually too narrow, so it needn't be nearer the real one than the gap without."], "structure": {"origin_choice": 2, "cell": {"a": 4.002, "c": 8.773}, "sites": [["Ca", "2c", 0.25, 0.25, 0.1382], ["H", "2a", 0.75, 0.25, 0], ["I", "2c", 0.25, 0.25, 0.6826]], "relaxed_in": "r²SCAN+rVV10", "starting_structure": "a measured one from the Crystallography Open Database"}, "values": {"electron_frohlich_coupling": 1.58, "electron_polaron_binding_meV": 68, "electron_polaron_mass_m_e": 0.69, "hole_frohlich_coupling": 2.13, "hole_polaron_binding_meV": 93, "hole_polaron_mass_m_e": 1.2, "mean_longitudinal_polar_phonon_meV": 42}, "ground_state": {"method": "r²SCAN+rVV10", "program": "dft", "energy_above_hull_meV_per_atom": 0, "magnetic_order": "none"}, "notes_on_the_results": {"notes": ["ε∞ is 4.19 and ε₀ is 7.88, and 1/ε∞ − 1/ε₀, as a mean over directions, is 0.111. The longitudinal polar modes that screen most lie between 19 and 127 meV. One mean stands for them only roughly.", "Electrons, at M: the conductivity mass is 0.51, and α uses ⟨√m⟩² = 0.52, over 2 bands. Summed over the polar modes, α is 1.58, and with a mean phonon of 42 meV the length √(ħ/2mω) is 13.2 Å. The polaron is bound by 68.4 meV, and its mass is 0.69. The bands' mixing, which is left out, would make the polaron heavier.", "Holes, at Z: the conductivity mass is 0.65, and α uses ⟨√m⟩² = 0.91. Summed over the polar modes, α is 2.13, and with a mean phonon of 42 meV the length √(ħ/2mω) is 10.0 Å. The polaron is bound by 92.7 meV, and its mass is 1.2. With the band's anisotropy, the coupling is taken to add to the polaron's mass as α = 2.98 would in a round band. By direction and band, the masses run from about 0.25 to 2.4 or more, so one mass stands for them only roughly.", "The remaining notes are on the crystal's structure and ground state.", "Its volume ends 5% smaller than in the measured structure from which it began. The calculation leaves out thermal and zero-point expansion."]}, "run_times": {"this_property": ["r²SCAN+rVV10 finite-difference Γ-point phonons with their ground state (6 atoms, 64 k-points): 38 s on 4 vCPUs (AMD EPYC).", "r²SCAN DFPT permittivity and Born charges with their ground state (6 atoms, 64 k-points, further k-points of its own for the field's response): 19 s on 4 vCPUs (AMD EPYC).", "r²SCAN+rVV10 single point with band energies, 2 runs (6 atoms, 64 k-points, bands at 49 k-points): 11 s each on 4 vCPUs (AMD EPYC).", "Together these used 5.3 vCPU-minutes."]}}